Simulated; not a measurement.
{"material": "amorphous La₀.₅Ti₀.₅O₁.₀₇N₀.₄₆ on GaN", "family": "amorphous insulators on GaN and silicon carbide", "design": {"channel": "GaN", "host": "La", "guest": "Ti", "share": 0.5, "nitrogen": 0.3}, "what": "one cell of amorphous La₀.₅Ti₀.₅O₁.₀₇N₀.₄₆", "formula": "La20Ti20N18O43", "method": "Quenched from the melt with the learned potential PET-MAD, which also gave the vibrations, and relaxed with its cell in r²SCAN (our DFT code). The gap with vibrations is from one snapshot, so its difference from the gap at rest is noisy. A gap is at Γ. It passes over one filled level for every 20 anions, and up to as many empty ones that are spread over fewer than ten atoms. The optical permittivity is from r²SCAN in VASP.", "check_against_measurements": {"summary": "Barriers for holes were compared with 18 photoemission values from three groups, mostly of simple oxides on GaN. A change of insulator within one group's values was 0.63 eV off, against 1.03 eV for predicting no change, but among the metal oxides alone it was hardly better than predicting no change. Barriers for electrons failed the same check (1.6 eV off, no better than no change), and oxynitrides, the interface's own dipole and the other properties are unchecked.", "properties": {"barrier for holes": {"bar": "missed, with an error in a change of 0.63 eV, where 0.5 was allowed and predicting no change gives 1.03", "least_change_taken_as_resolved": "0.65 eV"}}, "failed": {"barrier for electrons": "an error in a change of 1.63 eV, against a bar of 0.50 and 1.60 for predicting no change"}}, "known_limit": "Against 12 measured cases on GaN and SiC, ten of this method's conduction edges were within about 0.8 eV, as often high as low. MgO's was about 3 eV too low, and that of an oxide of Al and Ti 1.5 eV too high. So a change in the barrier for electrons between insulators was no better than predicting none.", "caveats": ["By our own rule, a cell is partly crystallised if its cations' strongest Bragg peak is over half a perfect crystal's. Glassy ones have 0.15 to 0.4 of it, and some lie between.", "The hybrid's gaps of these glasses can miss those of real films by about 2 eV either way. Silica's is 9.9 eV against a measured 8.9 (Afanas'ev and Stesmans, 2000), and MgO's barriers on GaN are 2.3 eV for holes and 0.1 for electrons, against a measured 1.2 and 2.8 (Supardan and colleagues, 2019)."], "quench_ps": 13.8, "partly_crystallised": false, "density_g_cm3": 5.118, "optical_permittivity_zz": 5.202, "gap_ev": {"r2scan": 2.362, "hse06": 3.256, "dielectric_dependent_pbe0": 3.549, "dielectric_dependent_pbe0_with_vibrations": 3.959}, "cations": {"La": {"anions_around": 7.05, "median_bond_angstrom": 2.522}, "Ti": {"anions_around": 4.85, "median_bond_angstrom": 1.921}}, "largest_force_left_ev_angstrom": 0.1, "structure_from_learned_potential": {"lattice_angstrom": [[11.505, 0.0, 0.0], [0.0, 11.505, 0.0], [0.0, 0.0, 11.505]], "sites_fractional": [["O", 0.6604, 0.3148, 0.3395], ["La", 0.4242, 0.9458, 0.3852], ["La", 0.9296, 0.0755, 0.5419], ["La", 0.2286, 0.8304, 0.6056], ["O", 0.3343, 0.0224, 0.5602], ["O", 0.078, 0.8586, 0.7982], ["O", 0.144, 0.9627, 0.9879], ["La", 0.3406, 0.9312, 0.0175], ["La", 0.6081, 0.8674, 0.7953], ["Ti", 0.5824, 0.6784, 0.0275], ["O", 0.1917, 0.6647, 0.8582], ["N", 0.6416, 0.8256, 0.0096], ["La", 0.6634, 0.5199, 0.2639], ["Ti", 0.0872, 0.7818, 0.937], ["O", 0.8272, 0.0859, 0.0325], ["O", 0.9068, 0.0628, 0.7454], ["O", 0.5618, 0.0263, 0.6599], ["O", 0.247, 0.021, 0.221], ["La", 0.9163, 0.7997, 0.6863], ["N", 0.7465, 0.9396, 0.1868], ["Ti", 0.4066, 0.0387, 0.7133], ["La", 0.673, 0.5576, 0.6193], ["O", 0.7461, 0.5859, 0.037], ["O", 0.8058, 0.4807, 0.817], ["N", 0.9823, 0.6449, 0.9299], ["Ti", 0.3283, 0.1596, 0.2026], ["O", 0.7976, 0.3253, 0.101], ["Ti", 0.8241, 0.6148, 0.8978], ["O", 0.4179, 0.7262, 0.0073], ["La", 0.979, 0.566, 0.4484], ["N", 0.2651, 0.4952, 0.0555], ["O", 0.4728, 0.0226, 0.8835], ["Ti", 0.5987, 0.8507, 0.1905], ["O", 0.6013, 0.873, 0.3569], ["O", 0.7523, 0.9699, 0.8653], ["N", 0.713, 0.2315, 0.7991], ["N", 0.3574, 0.1692, 0.0421], ["La", 0.3165, 0.6653, 0.1969], ["O", 0.0134, 0.1897, 0.1708], ["O", 0.077, 0.2079, 0.6444], ["N", 0.9548, 0.2322, 0.9037], ["Ti", 0.3718, 0.3731, 0.0782], ["Ti", 0.7411, 0.2943, 0.4754], ["O", 0.8258, 0.6657, 0.5463], ["Ti", 0.0217, 0.2339, 0.327], ["N", 0.0315, 0.4349, 0.0718], ["La", 0.4542, 0.3442, 0.3942], ["O", 0.9759, 0.8245, 0.2915], ["O", 0.5667, 0.5743, 0.8911], ["La", 0.3131, 0.3346, 0.7415], ["O", 0.1072, 0.9851, 0.601], ["N", 0.5486, 0.5426, 0.4455], ["Ti", 0.7881, 0.9209, 0.0302], ["N", 0.307, 0.5488, 0.6549], ["O", 0.1669, 0.7638, 0.0825], ["N", 0.2869, 0.2752, 0.5324], ["O", 0.8387, 0.906, 0.5433], ["N", 0.1346, 0.4353, 0.8193], ["N", 0.2888, 0.3184, 0.2197], ["La", 0.9542, 0.3543, 0.7287], ["N", 0.1325, 0.5845, 0.2522], ["N", 0.3495, 0.7537, 0.443], ["O", 0.935, 0.8489, 0.0301], ["O", 0.2666, 0.1288, 0.7399], ["O", 0.8381, 0.6077, 0.3027], ["La", 0.7111, 0.1572, 0.1927], ["Ti", 0.4772, 0.1789, 0.936], ["Ti", 0.1996, 0.1364, 0.5634], ["Ti", 0.9481, 0.2923, 0.054], ["N", 0.0873, 0.455, 0.5875], ["La", 0.9651, 0.6613, 0.1549], ["Ti", 0.8195, 0.1261, 0.8666], ["O", 0.44, 0.3477, 0.9182], ["La", 0.3966, 0.6495, 0.8182], ["O", 0.5112, 0.6801, 0.6475], ["La", 0.0919, 0.0675, 0.8237], ["O", 0.8705, 0.2138, 0.3794], ["O", 0.6015, 0.2, 0.0273], ["La", 0.6552, 0.3942, 0.9526], ["Ti", 0.1489, 0.4378, 0.1965], ["O", 0.6001, 0.3207, 0.5746], ["La", 0.0539, 0.9663, 0.1742], ["N", 0.5725, 0.6875, 0.1892], ["O", 0.4724, 0.2011, 0.7525], ["O", 0.7611, 0.7169, 0.7901], ["O", 0.742, 0.1581, 0.5605], ["O", 0.5059, 0.4316, 0.1422], ["O", 0.1043, 0.1301, 0.4159], ["Ti", 0.1272, 0.5222, 0.9515], ["O", 0.8271, 0.4104, 0.5351], ["O", 0.371, 0.8818, 0.7535], ["O", 0.4506, 0.9086, 0.1825], ["Ti", 0.6228, 0.1895, 0.6754], ["Ti", 0.1531, 0.5622, 0.6937], ["La", 0.7923, 0.808, 0.3817], ["N", 0.0777, 0.3778, 0.3548], ["O", 0.0763, 0.6884, 0.6101], ["Ti", 0.4136, 0.619, 0.5096], ["O", 0.4571, 0.1499, 0.2969], ["O", 0.313, 0.4968, 0.4193], ["Ti", 0.1961, 0.4019, 0.477]]}, "structure_after_r2scan": {"lattice_angstrom": [[11.51, 0.044, -0.062], [0.044, 11.865, -0.148], [-0.062, -0.148, 11.109]], "sites_fractional": [["O", 0.6656, 0.3436, 0.3405], ["La", 0.4381, 0.9533, 0.3821], ["La", 0.9129, 0.0547, 0.5425], ["La", 0.2179, 0.8356, 0.6023], ["O", 0.3159, 0.0271, 0.539], ["O", 0.0818, 0.8511, 0.8191], ["O", 0.1673, 0.9515, 0.0079], ["La", 0.378, 0.9109, 0.9761], ["La", 0.6157, 0.883, 0.7434], ["Ti", 0.6178, 0.6806, 0.9759], ["O", 0.2541, 0.7386, 0.9442], ["N", 0.7108, 0.7939, 0.0475], ["La", 0.6267, 0.5653, 0.2581], ["Ti", 0.1145, 0.8043, 0.9746], ["O", 0.8148, 0.0961, 0.0339], ["O", 0.9211, 0.0325, 0.752], ["O", 0.5361, 0.0351, 0.6114], ["O", 0.2768, 0.0301, 0.2661], ["La", 0.9101, 0.8015, 0.7284], ["N", 0.7143, 0.9596, 0.2054], ["Ti", 0.3912, 0.0581, 0.6931], ["La", 0.679, 0.5559, 0.6502], ["O", 0.7506, 0.5641, 0.0351], ["O", 0.8285, 0.4647, 0.818], ["N", 0.0009, 0.6494, 0.9549], ["Ti", 0.3507, 0.1443, 0.1886], ["O", 0.804, 0.3188, 0.0888], ["Ti", 0.8487, 0.5926, 0.9121], ["O", 0.5102, 0.7673, 0.8753], ["La", 0.9607, 0.5557, 0.4559], ["N", 0.2561, 0.5109, 0.0805], ["O", 0.4976, 0.028, 0.8508], ["Ti", 0.6065, 0.8389, 0.176], ["O", 0.6015, 0.7709, 0.3227], ["O", 0.7639, 0.9484, 0.877], ["N", 0.7126, 0.2026, 0.7914], ["N", 0.3569, 0.1192, 0.0193], ["La", 0.2863, 0.6669, 0.2442], ["O", 0.0125, 0.1696, 0.1652], ["O", 0.0467, 0.2064, 0.6115], ["N", 0.9615, 0.215, 0.8911], ["Ti", 0.3618, 0.3836, 0.0875], ["Ti", 0.7412, 0.3026, 0.4746], ["O", 0.8281, 0.6634, 0.5726], ["Ti", 0.0038, 0.221, 0.3208], ["N", 0.0406, 0.4081, 0.0591], ["La", 0.4539, 0.3494, 0.3746], ["O", 0.9544, 0.8567, 0.3431], ["O", 0.5783, 0.538, 0.8507], ["La", 0.3183, 0.3425, 0.7191], ["O", 0.1003, 0.9898, 0.6038], ["N", 0.5143, 0.5438, 0.4438], ["Ti", 0.7974, 0.9317, 0.0507], ["N", 0.3258, 0.6026, 0.6586], ["O", 0.1419, 0.7812, 0.1558], ["N", 0.2782, 0.2678, 0.5098], ["O", 0.7859, 0.9031, 0.6006], ["N", 0.169, 0.4774, 0.8229], ["N", 0.2923, 0.2928, 0.2003], ["La", 0.9759, 0.352, 0.7283], ["N", 0.0836, 0.5803, 0.2646], ["N", 0.3486, 0.7686, 0.4373], ["O", 0.9485, 0.8804, 0.0644], ["O", 0.25, 0.156, 0.7191], ["O", 0.8164, 0.6255, 0.3173], ["La", 0.6945, 0.1657, 0.1989], ["Ti", 0.4693, 0.1743, 0.9264], ["Ti", 0.1837, 0.1373, 0.5462], ["Ti", 0.9498, 0.2714, 0.0478], ["N", 0.1136, 0.4557, 0.5833], ["La", 0.9425, 0.7021, 0.1757], ["Ti", 0.8246, 0.1073, 0.8644], ["O", 0.4115, 0.3447, 0.9249], ["La", 0.3862, 0.5994, 0.8837], ["O", 0.5629, 0.7224, 0.6133], ["La", 0.1091, 0.0526, 0.8287], ["O", 0.8553, 0.2091, 0.371], ["O", 0.585, 0.2131, 0.0283], ["La", 0.6674, 0.3779, 0.9452], ["Ti", 0.1332, 0.4443, 0.2108], ["O", 0.6062, 0.328, 0.5815], ["La", 0.085, 0.9659, 0.2192], ["N", 0.5161, 0.6677, 0.0971], ["O", 0.4645, 0.2074, 0.7395], ["O", 0.7655, 0.69, 0.8195], ["O", 0.7272, 0.1548, 0.5369], ["O", 0.4923, 0.4246, 0.1702], ["O", 0.0822, 0.1093, 0.3999], ["Ti", 0.1169, 0.5208, 0.9753], ["O", 0.8349, 0.4084, 0.5485], ["O", 0.3179, 0.9366, 0.7566], ["O", 0.4628, 0.9092, 0.1696], ["Ti", 0.6179, 0.1864, 0.6591], ["Ti", 0.1682, 0.5728, 0.6806], ["La", 0.7749, 0.804, 0.4216], ["N", 0.0581, 0.3644, 0.3448], ["O", 0.073, 0.6886, 0.6231], ["Ti", 0.4375, 0.6577, 0.5276], ["O", 0.4865, 0.1508, 0.2837], ["O", 0.2729, 0.4754, 0.3561], ["Ti", 0.1863, 0.387, 0.4518]]}, "run_times": ["r²SCAN and HSE06 on the channel's crystal in our DFT code (4 atoms): 11 s on 16 vCPUs (Intel Xeon).", "melt, quench and vibrations of the glass with PET-MAD, 6 runs (101 atoms): 1,423 to 3,233 s each on 4 vCPUs (AMD EPYC).", "r²SCAN relaxation of the glass in our DFT code, 6 runs (101 atoms): 284 to 689 s each on 16 vCPUs (AMD EPYC, Intel Xeon).", "levels of the glass in our DFT code, once with HSE06 and twice with dielectric-dependent PBE0, 6 runs (101 atoms): 313 to 1,144 s each on 16 vCPUs (AMD EPYC, Intel Xeon).", "melt and quench of the insulator on the channel with PET-MAD, 10 runs (282 atoms): 1,027 to 2,028 s each on 16 vCPUs (AMD EPYC).", "r²SCAN relaxation of the stack in our DFT code, 10 runs (372 atoms): 540 to 810 s each on 16 vCPUs (AMD EPYC, Intel Xeon)."]}